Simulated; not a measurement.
{"formula": "Ca5Pt2Sn5", "space_group": "C2/m", "property": "orbital make-up of the electronic states", "method": {"name": "r²SCAN, with Löwdin's projections of the states", "program": "our DFT code", "known_error": "In our tests on 61 crystals, our DFT code and VASP agreed within 0.05 eV on a centre and 1 point on a share nine times in ten, but another choice of orbitals often changes a share by 10 to 60% of itself, and typically moves a centre by 0.1 eV, or by 0.3 for an early metal's d and 0.7 for a metal's p."}, "notes": ["Our DFT code projects the states on free atoms' orbitals, made orthogonal by Löwdin's method, and our own script averages over energy, so counts and shares are approximate.", "A shell's centre is the mean energy of the middle 80% of its filled states, over all its element's atoms, and its marks are the means around their 10% and 90% points. Its count includes its share of the bonds, so a formally empty shell has one too.", "Energies are from the Fermi level, and states are counted down to −12 eV, or −17 for Sn 5s and Sn 5p. A shell may have gaps between its marks, so its centre is a mean and needn't be a level. Weight in a distant band can pull a mark far out, and the centre too.", "Densities of states are of both spins, and are converged to about 5%, except beside narrow peaks and in dips. Those at the Fermi level are averaged over about 0.1 eV, so beside a steep edge they take in its tail.", "The rest of the states lies in shells that aren't named, such as most elements' outer s, or in no orbital, as between the atoms. Most metals' empty p shells aren't projected on, so their neighbours' counts and shares take in part of that weight.", "The empty d shell of Ca is projected on for the shares, and not for the counts.", "The d shell of Ca is wide enough to take in part of the neighbours' states, so its weight at the Fermi level can be too high.", "These states are calculated without spin–orbit coupling, which would split Pt 5d and Sn 5p."], "structure": {"cell": {"a": 16.326, "b": 4.735, "c": 10.245, "beta": 128.79}, "sites": [["Ca", "2a", 0, 0, 0], ["Ca", "4i", 0.1399, 0, 0.8442], ["Ca", "4i", 0.1581, 0, 0.4907], ["Pt", "4i", 0.3417, 0, 0.9038], ["Sn", "2d", 0, 0.5, 0.5], ["Sn", "4i", 0.2498, 0, 0.2506], ["Sn", "4i", 0.4728, 0, 0.7772]], "relaxed_in": "r²SCAN", "starting_structure": "a calculated one from the Alexandria database"}, "values": {"filled_shells": {"Pt 5d": {"electrons_per_atom": 9.2, "centre_eV": -3.05, "lower_mark_eV": -4.0, "upper_mark_eV": -1.7}, "Sn 5s": {"electrons_per_atom": 1.6, "centre_eV": -7.17, "lower_mark_eV": -8.8, "upper_mark_eV": -2.7}, "Sn 5p": {"electrons_per_atom": 3.4, "centre_eV": -2.12, "lower_mark_eV": -4.9, "upper_mark_eV": -0.4}}, "states_at_the_fermi_level_per_eV_per_atom": 0.52, "mean_states_per_eV_per_atom_in_ranges_from_the_fermi_level": {"−1.5 to 0 eV": 0.61, "−0.3 to 0 eV": 0.55, "0 to 0.3 eV": 0.49, "0 to 1.5 eV": 0.32}, "shares_at_the_fermi_level_percent": {"Sn 5p": 51, "Ca 3d": 28, "Pt 5d": 10, "Sn 5s": 3, "the rest": 7}, "states_at_the_fermi_level_per_eV_per_atom_of_its_element": {"Ca 3d": 0.35, "Pt 5d": 0.32, "Sn 5s": 0.037, "Sn 5p": 0.64}}, "ground_state": {"method": "r²SCAN", "program": "our DFT code", "energy_above_hull_meV_per_atom": 104, "magnetic_order": "none"}, "notes_on_the_results": {"notes": ["Within 1.5 eV of the Fermi level the density of states, per eV and atom and averaged over about 0.1 eV, is highest (0.70) at −0.75 eV. It stays above half of that from −1.93 to +0.38 eV, which reaches beyond those 1.5 eV. Within 1.5 eV of the Fermi level it is lowest (0.17) at the upper end of that range."]}, "run_times": {"this_property": ["Our DFT code, r²SCAN single point with density of states, 2 runs (12 atoms, 8×8×8 k-mesh, 15×15×15 k-mesh for the density of states): 88 s to 4.9 min each on 16 vCPUs.", "Of these, the runs added for the analysis of the shells (methods run: r²SCAN) used 23 vCPU-minutes.", "Of these, the runs added for the analysis of the Fermi level (methods run: r²SCAN) used 79 vCPU-minutes.", "A calculation may also rest on runs that weren't added for it."]}}